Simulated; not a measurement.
{"material": "amorphous SiO₂/largely crystalline HfO₂ with an oxide layer of 75% Nd and 25% In", "family": "dipole layers between amorphous silica and largely crystalline hafnia", "design": {"dopant": "In", "codopant": "Nd", "share": 75}, "added_cations_1e14_per_cm2": {"In": 1.81, "Nd": 5.44}, "method": "Learned potentials made this structure. NEP89 quenched the two films, and PET-MAD relaxed them, and then, with every mass set to 25 u, melted the middle of the stack at 5000 K, held it at 3200 K for 4.5 ps, cooled it to 1400 K in 9 ps and then to 100 K, and relaxed it. r²SCAN in our DFT code at 500 eV (PAW, Γ point, dipole correction) then relaxed it for up to 12 steps, towards 0.12 eV/Å. Atoms tagged 0 stayed where the potentials put them, and those tagged 2 moved as one body. The undoped stacks' and crystalline oxides' values were calculated beforehand in our DFT code, with the same PAW files. A threshold shift is the vacuum step of a blank, which is the same stack with a layer of HfO₂, less this stack's. The learned potential is poor for open 4f shells, so it melted La in place of Nd, and only the DFT relaxation tells the two apart. There Nd is trivalent, with its 4f electrons held in the core, so their levels are left out of the gap.", "check_against_measurements": "This method missed its check: for six elements, differences between mean shifts were 0.32 V off, where 0.25 was allowed and predicting no change gives 0.44. That supports a large change's direction, and not its size. The other quantities are unchecked. No measured shift was compared for In. No measured shift was compared for Nd.", "limits": "There is no silicon channel, gate metal or fixed charge, and the layer was put at the interface by hand. The potentials have no explicit long-range electrostatics. PET-MAD's energies favour large dipoles more than r²SCAN's do, so it probably exaggerates differences between layers. The slab's free faces can set its gap. The melt's height is fixed by an assumed volume for each oxide, which the added thickness mostly repeats.", "note": "This is one small glass. Its step scatters from glass to glass by 0.6 to 1.2 V, depending on the layer, so only the mean of many is a prediction. A state's shares are as our DFT code divides it among the atoms, and another division would give other shares.", "caution": "Some of these results are doubtful; see the notes after them.", "zero_of_the_shifts": "The blank only adds HfO₂ to HfO₂, which should shift nothing, yet its vacuum step lies 0.26 ± 0.05 V from that of the stack with no layer, for an unknown cause. So the zero of these shifts is unsure by about that much, and those from the blank were mostly more negative than the measured ones.", "threshold_shift_of_all_cells_V": {"mean": -0.506, "standard_error": 0.07, "cells": 128, "mean_from_the_stack_with_no_layer": -0.242}, "r2SCAN": {"vacuum_step_hafnia_less_silica_eV": -1.974, "slab_gap_eV": 4.089, "highest_filled_state_shares": {"O": 0.95, "Si": 0.01, "Hf": 0.01, "Nd": 0.03, "In": 0.01}, "lowest_empty_state_shares": {"O": 0.43, "Si": 0.0, "Hf": 0.52, "Nd": 0.01, "In": 0.03}, "threshold_shift_V": 1.058, "largest_force_left_eV_per_angstrom": 0.087, "dopants": {"In": {"effective_coordination_number": 5.34, "oxygen_bond_angstrom": 2.135, "share_of_its_oxygens_on_Si": 0.11, "share_of_its_oxygens_on_Hf": 0.67}, "Nd": {"effective_coordination_number": 4.91, "oxygen_bond_angstrom": 2.383, "share_of_its_oxygens_on_Si": 0.59, "share_of_its_oxygens_on_Hf": 0.41}}, "Si_O_Si_bridges": 40, "oxygens_on_one_Si": 16, "O_O_bonds": 0}, "structure_from_the_learned_potentials": {"cell_angstrom": [10.5, 10.5, 30.0], "elements": "O O O O O O O O O O Si O O Si O Si O Si Si Si O O Si O Si Si O O O O O O O O O Si Si Si Si O O O O Si Si Si Si O O O O O O Si O Si Si Si O Si Si O O O Si O O O O O O O O O Hf O O Hf O O O O Hf Hf O Hf Hf O O O O O O O Hf Hf Hf O O O Hf O O O O Hf O O O O O Hf Hf O O O O Hf O O O Hf Hf O O Hf Hf O O O Hf O Hf O O Hf Hf O Hf O Hf O O O O Nd Nd In O O O O Nd In O Nd Nd O O O O O Nd O", "tags": "11111101011001100110110011000111111010000000110010101101010001010100000021221212222211112112111112211221111222121222221121212211222221111121221111111111111111111111", "positions_angstrom": [[2.485, 6.892, 12.766], [5.11, 7.059, 13.181], [5.692, 9.614, 13.144], [0.546, 0.937, 10.826], [9.822, 3.521, 10.405], [7.927, 8.3, 16.343], [4.453, 9.65, 7.066], [4.993, 1.892, 12.863], [8.537, 1.467, 6.618], [9.283, 5.854, 11.592], [3.926, 6.132, 12.498], [7.376, 3.233, 5.305], [0.946, 4.693, 7.307], [4.55, 3.167, 13.803], [5.939, 0.319, 10.996], [6.876, 3.673, 9.228], [5.668, 2.308, 6.83], [6.061, 0.663, 12.594], [0.714, 2.612, 10.594], [7.638, 4.477, 6.346], [7.5, 4.703, 10.275], [7.0, 2.118, 9.639], [7.037, 1.801, 6.09], [3.736, 7.984, 9.125], [8.25, 9.737, 17.037], [10.141, 10.269, 9.915], [4.227, 7.091, 6.719], [0.634, 2.072, 6.898], [2.06, 8.692, 7.2], [10.276, 7.724, 12.951], [4.064, 4.605, 13.059], [4.179, 6.067, 10.892], [7.656, 7.85, 12.689], [9.139, 9.788, 11.037], [6.019, 2.528, 17.494], [10.15, 5.696, 7.33], [1.277, 7.626, 13.687], [1.544, 3.213, 7.636], [5.978, 0.838, 9.477], [6.539, 0.26, 5.713], [0.088, 8.867, 9.032], [5.784, 6.479, 8.695], [7.687, 3.846, 7.844], [4.573, 2.698, 7.956], [6.073, 8.178, 12.453], [4.887, 7.128, 9.889], [0.469, 8.68, 7.45], [9.09, 5.178, 6.205], [5.786, 8.073, 10.857], [5.279, 3.87, 8.87], [2.735, 8.842, 16.721], [10.352, 9.984, 6.674], [1.437, 3.188, 11.88], [8.916, 6.811, 12.857], [9.738, 0.863, 8.805], [0.039, 3.65, 17.256], [5.798, 6.813, 7.088], [9.116, 4.973, 10.236], [4.536, 1.378, 8.912], [9.944, 0.983, 7.204], [3.575, 8.362, 7.536], [1.136, 6.511, 14.851], [6.461, 5.6, 6.259], [3.202, 2.824, 14.635], [6.073, 9.755, 6.929], [7.45, 1.023, 13.347], [9.519, 5.755, 8.824], [6.605, 8.215, 6.777], [3.15, 3.108, 7.295], [6.627, 10.364, 8.345], [1.504, 2.949, 9.224], [10.481, 7.232, 6.933], [4.675, 1.246, 22.878], [10.012, 6.663, 17.255], [1.173, 7.967, 24.268], [1.17, 9.221, 22.684], [9.861, 10.344, 21.028], [6.422, 5.383, 23.167], [8.845, 9.886, 18.604], [1.175, 6.496, 22.88], [6.421, 4.008, 24.637], [8.169, 9.223, 22.685], [9.922, 5.384, 23.167], [4.674, 2.716, 24.269], [4.863, 4.906, 19.035], [0.973, 3.777, 20.608], [8.342, 6.281, 16.243], [9.973, 5.15, 21.052], [8.172, 6.499, 22.877], [6.371, 2.522, 20.729], [10.358, 2.044, 17.547], [1.176, 3.97, 22.688], [8.149, 7.476, 19.057], [6.468, 7.768, 20.838], [4.785, 3.76, 20.64], [1.267, 8.805, 20.564], [6.183, 1.249, 19.026], [2.924, 1.568, 24.695], [2.922, 4.009, 24.646], [3.072, 7.792, 20.795], [8.107, 3.549, 20.566], [9.918, 1.57, 24.695], [2.924, 6.82, 24.695], [8.17, 4.94, 19.132], [4.245, 2.22, 19.473], [6.514, 6.25, 19.257], [2.957, 10.317, 20.995], [6.422, 9.26, 24.643], [8.173, 1.251, 22.869], [4.673, 6.498, 22.876], [6.787, 0.006, 17.204], [9.92, 0.133, 23.168], [2.872, 0.758, 19.057], [6.421, 6.817, 24.694], [9.922, 6.819, 24.693], [4.678, 9.222, 22.682], [4.67, 3.971, 22.686], [2.922, 0.134, 23.167], [4.908, 7.611, 18.88], [9.85, 2.561, 20.875], [1.172, 1.246, 22.884], [4.801, 8.935, 20.561], [4.674, 7.967, 24.267], [9.956, 7.83, 20.782], [2.923, 9.26, 24.636], [8.172, 2.717, 24.264], [10.038, 1.087, 19.393], [6.425, 5.059, 21.051], [8.172, 3.975, 22.682], [6.427, 1.566, 24.692], [8.172, 7.968, 24.268], [9.921, 4.011, 24.639], [6.425, 0.131, 23.167], [2.838, 4.756, 20.867], [6.522, 10.324, 20.781], [9.823, 6.346, 19.321], [8.206, 8.942, 20.523], [8.153, 1.914, 19.15], [1.172, 2.719, 24.272], [1.5, 2.075, 19.758], [2.923, 5.381, 23.172], [9.917, 9.261, 24.64], [1.245, 7.19, 19.11], [9.166, 0.069, 15.983], [0.224, 1.673, 14.252], [1.13, 3.811, 13.982], [3.938, 3.59, 16.89], [1.54, 7.108, 16.798], [3.157, 5.912, 17.252], [9.149, 4.153, 16.478], [2.915, 1.371, 17.178], [1.389, 9.181, 14.117], [9.631, 10.43, 13.144], [3.184, 6.292, 19.296], [1.35, 3.845, 16.36], [7.587, 2.25, 15.884], [4.94, 8.597, 16.854], [4.675, 10.173, 18.857], [5.709, 3.434, 14.907], [0.352, 4.443, 18.715], [8.628, 6.028, 14.247], [1.126, 10.104, 18.967], [1.243, 0.406, 15.92], [6.589, 6.129, 17.139]]}, "structure_after_r2SCAN": {"cell_angstrom": [10.5, 10.5, 30.0], "elements": "O O O O O O O O O O Si O O Si O Si O Si Si Si O O Si O Si Si O O O O O O O O O Si Si Si Si O O O O Si Si Si Si O O O O O O Si O Si Si Si O Si Si O O O Si O O O O O O O O O Hf O O Hf O O O O Hf Hf O Hf Hf O O O O O O O Hf Hf Hf O O O Hf O O O O Hf O O O O O Hf Hf O O O O Hf O O O Hf Hf O O Hf Hf O O O Hf O Hf O O Hf Hf O Hf O Hf O O O O Nd Nd In O O O O Nd In O Nd Nd O O O O O Nd O", "tags": "11111101011001100110110011000111111010000000110010101101010001010100000021221212222211112112111112211221111222121222221121212211222221111121221111111111111111111111", "positions_angstrom": [[2.518, 6.65, 12.732], [5.126, 6.875, 13.174], [5.721, 9.431, 13.106], [0.585, 0.872, 10.772], [9.788, 3.424, 10.334], [8.001, 7.594, 16.098], [4.453, 9.65, 7.066], [5.013, 1.684, 12.727], [8.537, 1.467, 6.618], [9.39, 5.777, 11.508], [3.969, 5.931, 12.444], [7.376, 3.233, 5.305], [0.946, 4.693, 7.307], [4.583, 2.946, 13.677], [6.005, 0.171, 10.937], [6.876, 3.673, 9.228], [5.668, 2.308, 6.83], [6.078, 0.462, 12.531], [0.696, 2.541, 10.562], [7.638, 4.477, 6.346], [7.512, 4.689, 10.278], [6.977, 2.123, 9.677], [7.037, 1.801, 6.09], [3.736, 7.984, 9.125], [8.301, 9.044, 16.758], [10.138, 10.252, 9.902], [4.227, 7.091, 6.719], [0.634, 2.072, 6.898], [2.06, 8.692, 7.2], [10.253, 7.514, 13.044], [4.264, 4.411, 12.948], [4.172, 5.972, 10.836], [7.68, 7.634, 12.726], [9.107, 9.739, 10.988], [6.033, 1.734, 17.338], [10.15, 5.696, 7.33], [1.3, 7.289, 13.675], [1.544, 3.213, 7.636], [5.978, 0.838, 9.477], [6.539, 0.26, 5.713], [0.088, 8.867, 9.032], [5.784, 6.479, 8.695], [7.687, 3.846, 7.844], [4.573, 2.698, 7.956], [6.096, 7.984, 12.452], [4.863, 7.08, 9.875], [0.469, 8.68, 7.45], [9.09, 5.178, 6.205], [5.81, 7.945, 10.869], [5.279, 3.87, 8.87], [2.969, 8.04, 16.656], [10.352, 9.984, 6.674], [1.397, 3.14, 11.851], [8.931, 6.562, 12.828], [9.738, 0.863, 8.805], [0.038, 2.804, 17.059], [5.798, 6.813, 7.088], [9.136, 4.898, 10.179], [4.536, 1.378, 8.912], [9.944, 0.983, 7.204], [3.575, 8.362, 7.536], [1.118, 6.04, 14.706], [6.461, 5.6, 6.259], [3.181, 2.617, 14.414], [6.073, 9.755, 6.929], [7.446, 0.791, 13.36], [9.519, 5.755, 8.824], [6.605, 8.215, 6.777], [3.15, 3.108, 7.295], [6.627, 10.364, 8.345], [1.504, 2.949, 9.224], [10.481, 7.232, 6.933], [4.748, 0.283, 22.633], [10.09, 5.861, 17.056], [1.246, 7.004, 24.023], [1.243, 8.258, 22.44], [9.925, 9.431, 20.786], [6.494, 4.42, 22.922], [8.914, 9.062, 18.311], [1.248, 5.533, 22.635], [6.494, 3.045, 24.393], [8.242, 8.26, 22.44], [9.995, 4.421, 22.923], [4.747, 1.753, 24.024], [4.921, 4.015, 18.778], [1.048, 2.852, 20.357], [8.392, 5.615, 16.067], [10.035, 4.225, 20.81], [8.245, 5.536, 22.632], [6.444, 1.645, 20.504], [10.293, 1.21, 17.338], [1.248, 3.007, 22.443], [8.208, 6.611, 18.798], [6.541, 6.865, 20.603], [4.85, 2.857, 20.391], [1.337, 7.916, 20.329], [6.232, 0.404, 18.803], [2.997, 0.605, 24.45], [2.995, 3.046, 24.401], [3.139, 6.877, 20.58], [8.185, 2.66, 20.313], [9.99, 0.606, 24.45], [2.997, 5.856, 24.45], [8.22, 4.067, 18.87], [4.282, 1.269, 19.337], [6.565, 5.381, 19.038], [3.022, 9.39, 20.73], [6.495, 8.296, 24.398], [8.246, 0.288, 22.624], [4.745, 5.535, 22.631], [6.815, -0.767, 16.954], [9.993, -0.83, 22.923], [2.951, -0.175, 18.731], [6.494, 5.854, 24.45], [9.995, 5.856, 24.449], [4.751, 8.259, 22.438], [4.742, 3.008, 22.442], [2.995, -0.83, 22.923], [4.954, 6.714, 18.685], [9.934, 1.657, 20.642], [1.244, 0.283, 22.64], [4.858, 8.04, 20.325], [4.747, 7.004, 24.022], [10.002, 6.934, 20.556], [2.996, 8.297, 24.392], [8.245, 1.754, 24.019], [10.108, 0.194, 19.173], [6.495, 4.156, 20.808], [8.245, 3.012, 22.437], [6.5, 0.603, 24.447], [8.244, 7.005, 24.024], [9.994, 3.048, 24.394], [6.498, -0.832, 22.922], [2.904, 3.84, 20.642], [6.595, 9.42, 20.577], [9.876, 5.473, 19.102], [8.266, 8.053, 20.274], [8.212, 1.043, 18.942], [1.245, 1.756, 24.027], [1.568, 1.179, 19.449], [2.996, 4.418, 22.927], [9.99, 8.298, 24.395], [1.302, 6.325, 18.92], [9.14, -0.573, 15.678], [0.137, 1.304, 14.071], [1.037, 3.457, 13.973], [3.973, 2.825, 16.687], [1.634, 6.463, 16.684], [3.057, 4.984, 17.054], [9.224, 3.381, 16.206], [3.05, 0.616, 16.935], [1.479, 8.809, 14.17], [9.532, 10.055, 13.123], [3.241, 5.396, 19.068], [1.385, 2.824, 16.199], [7.566, 1.624, 15.701], [5.146, 7.771, 16.697], [4.791, 9.29, 18.628], [5.689, 2.996, 14.874], [0.38, 3.579, 18.492], [8.655, 5.562, 14.069], [1.181, 9.215, 18.731], [1.237, 0.103, 15.653], [6.611, 5.447, 16.911]]}, "notes_on_the_results": {"known_limit": "Where our DFT code holds a lanthanide's 4f shell in the core, it uses pslibrary's PAW files with an added f projector. That projector was set by agreement with VASP, so a repeat in VASP isn't wholly independent. "}, "run_times": ["melt and quench of 2 cells with the learned potential PET-MAD, 64 runs (164 atoms): 2,383 to 6,488 s each on 4 vCPUs (AMD EPYC, Intel Xeon).", "r²SCAN relaxation in our DFT code, 128 runs (164 atoms): 178 to 1,226 s each on 16 vCPUs (AMD EPYC, Intel Xeon).", "HSE06 single point in our DFT code, 4 runs (164 atoms): 500 to 1,017 s each on 16 vCPUs (AMD EPYC, Intel Xeon)."]}